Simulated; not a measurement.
{"formula": "SrMnIrO6", "space_group": "P312", "property": "altermagnetism and spin splitting", "method": {"name": "r²SCAN+U (U = 1.7 eV on Mn)", "program": "dft", "known_error": "Its classing of a given order agreed with a second analysis for all 137 antiferromagnets in our tests, so it is as sure as the calculated order and structure."}, "notes": ["The values leave out spin–orbit coupling.", "The remaining notes are on the crystal's structure and ground state.", "The magnetic orders were compared without spin–orbit coupling, which is strong on Ir, and can change which is lowest.", "r²SCAN+U can choose the wrong magnetic order, or give one to a crystal that really has none."], "caution": "The crystal's structure or ground state is in some doubt; see the notes after the results.", "values": {"is_altermagnet": false, "largest_spin_moment_within_a_sphere_μB": 2.58}, "structure": {"cell": {"a": 5.08, "c": 5.366}, "sites": [["Sr", "1a", 0, 0, 0], ["Mn", "1d", "1/3", "2/3", 0.5], ["Ir", "1f", "2/3", "1/3", 0.5], ["O", "6l", 0.0045, 0.379, 0.6961]], "relaxed_in": "r²SCAN+U (U = 1.7 eV on Mn)", "starting_structure": "a calculated one from the Alexandria database"}, "ground_state": {"method": "r²SCAN+U", "program": "dft", "energy_above_hull_meV_per_atom": 0, "magnetic_order": "antiferromagnetic"}, "notes_on_the_results": {"notes": ["In the calculated order, spins are opposed in all of the Ir–Mn pairs at 2.93 Å. The real crystal's pattern can be another.", "It isn't an altermagnet, since a translation takes one spin's atoms to the other's, which makes the two spins' bands the same at every k-point. None of the orders that were searched is one.", "The remaining notes are on the crystal's structure and ground state.", "The crystal has moments on Ir, which has no U, and in our tests on such compounds the gap in r²SCAN+U was typically a third of HSE06's."]}}